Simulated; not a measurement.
{"formula": "Sc2PdCu", "space_group": "P4/mmm", "property": "surface energy and work function", "of": {"face": "(1 0 0)", "terminations": ["PdCu, with 2 Sc at 1.63 Å beneath it as cut", "2 Sc, with PdCu at 1.63 Å beneath it as cut"]}, "method": {"name": "r²SCAN on a slab", "program": "dft", "known_error": "In our r²SCAN tests, work functions were 0.2 eV too low on average and up to 0.7 (37 faces of 16 crystals), and five elements' mean surface energies within 21% of measurement; compounds' are untested."}, "notes": ["The surface stress is rough: in our test on one face of a metal, it went from 0.8 to 1.9 N/m with the mesh and the thickness.", "The slab's two sides differ, so its energy and stress are their means, and any pair of numbers is in the order of the terminations.", "The slab is bare and stoichiometric. A learned potential (PET-OMat) chose its cut and starting positions, from which r²SCAN relaxed it, with its middle held. A reconstruction may have been missed, and no other thickness was tried."], "structure": {"cell": {"a": 3.265, "c": 6.534}, "sites": [["Sc", "2g", 0, 0, 0.2548], ["Pd", "1c", 0.5, 0.5, 0], ["Cu", "1d", 0.5, 0.5, 0.5]], "relaxed_in": "r²SCAN", "starting_structure": "a calculated one from the Alexandria database", "slab": {"atoms": 20, "thickness_A": 16.3, "surface_cell": {"a": 3.26, "b": 6.53, "gamma": 90.0}}}, "values": {"mean_surface_energy_J_per_m2": 1.68, "work_function_eV": [4.3, 3.48], "mean_tensile_surface_stress_averaged_over_directions_N_per_m": 0.7, "outer_atoms_move_out_from_slab_middle_A": [{"Pd": -0.21, "Cu": -0.14}, {"Sc": -0.09}]}, "ground_state": {"method": "r²SCAN", "program": "dft", "energy_above_hull_meV_per_atom": 2, "magnetic_order": "none"}, "notes_on_the_results": {"notes": ["The cut breaks 18.8 Sc–Cu (2.81 Å), 18.8 Sc–Pd (2.85 Å), 9.4 Sc–Sc (3.26 Å), 4.7 Cu–Cu (3.26 Å) and 4.7 Pd–Pd (3.26 Å) bonds per nm², for the two new faces together.", "Another cut of this face gives 1.8 J/m²."]}, "run_times": {"this_property": ["The learned potential PET-OMat, first guess at the structure, which DFT may not use (4 atoms): 9 s on 4 vCPUs (AMD EPYC).", "The learned potential PET-OMat, screening and relaxations of candidate slabs, 4 runs (at most 112 atoms): from 22 s (1 face) to 2.0 min (14 faces) on 16 vCPUs (AMD EPYC), summing to 3.4 min.", "r²SCAN relaxation in a fixed cell, 4 runs (cell with vacuum, 4 steps): from 25 s (16 atoms, 72 k-points) to 78 s (40 atoms, 36 k-points) on 16 vCPUs (Intel Xeon), summing to 3.3 min.", "r²SCAN relaxation in a fixed cell, 2 runs (8 atoms, 144 k-points, cell with vacuum): 50 s (4 steps) and 57 s (5 steps) on 4 vCPUs (Intel Xeon).", "r²SCAN single point, 5 runs: from 11 s (8 atoms, 1,530 k-points) to 1.9 min (28 atoms, 102 k-points, cell with vacuum) on 16 vCPUs, summing to 5.2 min.", "r²SCAN single point, 6 runs: from 25 s (4 atoms, 2,890 k-points) to 59 s (8 atoms, 1,700 k-points) on 4 vCPUs (Intel Xeon), summing to 4.5 min.", "Together these used 3.6 vCPU-hours.", "These runs were for 6 cuts of its faces together."]}}